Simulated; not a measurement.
{"what": "The passage of one Na atom through monolayer 1H-WSe₂ with no defect, at 6% biaxial tension.", "series": ["Metals through monolayer 1H-WSe₂ with no defect, at 6% biaxial tension (the metal changes)", "Na through monolayer 1H-WSe₂ with no defect, under biaxial tension (the strain changes)"], "method": "Plane-wave PAW DFT in our DFT code, with a smooth cutoff about 450 eV, Gaussian smearing of 0.01 eV, a dipole correction and a search for lower electronic states at each minimum and top. Structures, and every value that names no other method, are from r²SCAN+rVV10 on Γ alone, at its own lattice constant. The values of HSE06+rVV10, rev-vdW-DF2, RPBE are single points at those structures, and not their own minima or saddles. HSE06's rVV10 has our DFT code's own fitted damping. RPBE has no dispersion. Each value under energies includes the change that r²SCAN+rVV10 gave on a Γ-centred 3×3 k-mesh. The periodic cell is neutral, with one guest, and the sheet free-standing, with no substrate, metal film or field. Energies are static, with no zero-point or thermal terms, and with collinear spin and no spin–orbit coupling.", "search": "The learned potential PET-MAD-S 1.6 proposed the structures: it dropped the atom on up to ten spots of each face (or of one, where they're alike) and put it at 16 random places in the sheet, all within 2.6 Å of the cell's middle, and relaxed 6 ways through, of which 1 had its minima relaxed in DFT. The minima and tops given here were then relaxed in r²SCAN+rVV10, with every atom free and the cell fixed, the tops by a climbing elastic band. The atom was also dropped on any of the usual sites that those lacked in r²SCAN+rVV10 itself. The path is the lowest over all those hops, which may be joined through copies by symmetry. Hops that looked far lower than the highest weren't climbed. No path was tried on which the atom stays behind in place of one of the sheet's, so a lower route may exist. The landings and the path were chosen on the coarser k-mesh. In choosing the deepest minimum, one more within 0.15 eV of the lowest was also compared on the finer one.", "lab_check": "The barriers are unchecked, as we found no measured one for a metal's passage through a known opening. Against related measurements, mostly on supported sheets or bulk crystals, r²SCAN+rVV10 missed two of our marks. Taking a top under the free atom's energy plus 0.3 eV as passable, it gave 4 of 5 reported outcomes (3 of them inferred with DFT's help), but not the only one that was blocked, Au at bilayer silica. For K on graphene it gave a binding 46% (0.46 eV) stronger, and a height just over 7% lower, than those on graphite, against marks of 25% and 7%. It met our marks on 6 bond lengths in graphene's holes (1.2% off on average; 4 are EXAFS fits of N-doped carbon powders) and on adatoms' sites and magnetism (5 of 6 right, but not Co's site).", "known_errors": "The search can miss a lower path or minimum. A second one, with other random starts and twice the effort, moved 5 of 58 random cases' barriers by over 0.1 eV: one down by 0.4 eV (53%), and four up by 8 to 14%. Another learned potential led DFT to a barrier over 0.1 eV lower in 2 of 27 (by 4 to 5%), and to such a deeper minimum in 1 of 28 (by 7% of its binding). Cells about twice as large moved 10 barriers by 0.05 eV on average (1.5% of their mean, but 45% of the smallest), and their binding energies by up to 7%, though the cases that depend most on the k-mesh weren't among them. In 4 cases VASP, on the same structures, differed by up to 0.02 eV in the barrier (at most 8%) and up to 0.13 eV in the binding energy (29% of that one).", "definitions": "A minimum counts if the guest has pulled none of the sheet's atoms from its place, or else only where no other was found. A landing is the lowest such one that an atom dropped from that side relaxed into, which can lie within the sheet, or at which the proposed paths stopped at over 2.2 Å from the middle on that side, if the way from there has the same top. A barrier is the path's top over that landing, so it leaves out the energy to get away again afterwards. The binding energy is the free atom's and the empty sheet's, less that of the deepest minimum that counts, which needn't lie on the path. A height is over the sheet's middle plane, as that lies about the atom. The solid metal is bcc Na.", "empty_sheet": {"cell": "W27Se54", "unstrained_lattice_constant_A": 3.299, "faces_are_alike": true, "widest_straight_channel_radius_to_the_nuclei_A": 2.02, "cell_moment_muB": {"r²SCAN+rVV10": 0.0, "HSE06+rVV10": 0.0, "rev-vdW-DF2": 0.0, "RPBE": 0.0}, "highest_filled_and_lowest_empty_level_from_the_upper_vacuum_eV": {"r²SCAN+rVV10": [-5.33, -4.56], "HSE06+rVV10": [-5.57, -4.47]}}, "free_atom_moment_muB": {"r²SCAN+rVV10": 1.0, "HSE06+rVV10": 1.0, "rev-vdW-DF2": 1.0, "RPBE": 1.0}, "energies": {"barrier_from_above_eV": {"r²SCAN+rVV10": 2.96, "HSE06+rVV10": 2.6, "rev-vdW-DF2": 3.11, "RPBE": 3.22}, "binding_energy_eV": {"r²SCAN+rVV10": 1.7, "HSE06+rVV10": 1.7, "rev-vdW-DF2": 1.35, "RPBE": 1.02}, "top_over_the_free_atom_eV": {"r²SCAN+rVV10": 1.26, "HSE06+rVV10": 0.9, "rev-vdW-DF2": 1.76, "RPBE": 2.21}, "deepest_minimum_over_the_solid_metal_eV": {"r²SCAN+rVV10": -0.57}, "top_over_the_solid_metal_eV": {"r²SCAN+rVV10": 2.39}}, "agreement": {"barrier_from_above": "The 4 functionals span 0.62 eV (21% of r²SCAN+rVV10's value), and agree on the sign.", "binding_energy": "The 4 functionals span 0.68 eV (40% of r²SCAN+rVV10's value), and agree on the sign.", "top_over_the_free_atom": "The 4 functionals span 1.31 eV (104% of r²SCAN+rVV10's value), and agree on the sign."}, "rates": {"about": "log₁₀ of the passages a second of an atom at the upper landing, by Arrhenius's law with an assumed, and not calculated, attempt frequency of 10¹³ per second. It leaves out getting away on the far side, and the atom's leaving by easier ways.", "at_100_C": {"r²SCAN+rVV10": -27.0, "HSE06+rVV10": -22.1, "rev-vdW-DF2": -29.0, "RPBE": -30.5, "spread_in_decades": 8.4}, "at_400_C": {"r²SCAN+rVV10": -9.2, "HSE06+rVV10": -6.5, "rev-vdW-DF2": -10.3, "RPBE": -11.1, "spread_in_decades": 4.6}}, "landing_from_above": {"height_A": 3.6, "nearest_neighbours_A": {"Se": [2.88, 2.88, 2.88]}, "guest_hirshfeld_moment_muB": 0.0, "guest_bader_charge_e": 0.9, "largest_move_of_a_sheet_atom_A": 0.03, "cell_moment_muB": {"r²SCAN+rVV10": 1.0, "HSE06+rVV10": 1.0, "rev-vdW-DF2": 1.0, "RPBE": 1.0}, "about_the_moments": "On the finer k-mesh r²SCAN+rVV10 gives the cell 0.56 μB, so these moments, and the splitting of any levels, come partly from the coarser one.", "highest_filled_and_lowest_empty_level_from_the_upper_vacuum_eV": {"r²SCAN+rVV10": [-4.04, -3.94], "HSE06+rVV10": [-4.17, -3.89]}}, "top_of_the_path": {"height_A": 0.44, "nearest_neighbours_A": {"Se": [2.53, 2.68, 2.95, 2.98], "W": [2.65, 3.22, 3.24]}, "guest_hirshfeld_moment_muB": 0.04, "guest_bader_charge_e": 0.8, "sheet_bonds_opened": ["Se–W from 2.58 to 5.08 Å", "Se–W from 2.58 to 4.63 Å"], "sheet_bonds_made": ["Se–W from 4.34 to 2.63 Å", "Se–W from 4.34 to 2.62 Å"], "largest_move_of_a_sheet_atom_A": 1.9, "cell_moment_muB": {"r²SCAN+rVV10": 1.0, "HSE06+rVV10": 1.0, "rev-vdW-DF2": 1.0, "RPBE": 1.0}, "highest_filled_and_lowest_empty_level_from_the_upper_vacuum_eV": {"r²SCAN+rVV10": [-5.16, -4.81], "HSE06+rVV10": [-5.46, -4.7]}, "energy_of_bending_the_sheet_alone_eV": 3.38}, "path": {"about": "From above to below, in r²SCAN+rVV10, without the finer mesh. Energies count from the landing from above, and the images' include the smearing's entropy.", "steps": [{"minimum_eV": 0.0, "height_A": 3.6, "nearest_neighbours_A": {"Se": [2.88, 2.88, 2.88]}}, {"hop": "climbed", "top_eV": 2.49, "images_height_A": [3.6, 3.38, 3.36, 3.34, 3.28], "images_eV": [0.0, 0.85, 2.49, 2.2, 2.07], "images_cell_moment_muB": [1.0, 1.0, 1.0, 1.0, 1.0]}, {"minimum_eV": 2.07, "height_A": 3.28, "nearest_neighbours_A": {"Se": [2.76, 2.89, 2.9]}}, {"hop": "climbed", "top_eV": 3.03, "images_height_A": [3.28, 1.86, 0.44, -0.57, -2.0, -3.34, -3.31, -3.68, -3.61], "images_eV": [2.07, 2.79, 3.03, 3.03, 2.76, 2.15, 1.87, 0.05, 0.04], "images_cell_moment_muB": [1.0, 1.0, 1.0, 1.0, 1.0, 1.0, 1.0, 1.0, 1.0]}, {"minimum_eV": 0.04, "height_A": -3.61, "nearest_neighbours_A": {"Se": [2.88, 2.88, 2.88]}}, {"hop": "not climbed, as it looked far lower than the highest"}, {"minimum_eV": 0.0, "height_A": -3.6, "nearest_neighbours_A": {"Se": [2.88, 2.88, 2.88]}}]}, "structures": {"about": "Cartesian positions in Å, from r²SCAN+rVV10, of the guest and of 24 of the sheet's atoms about its way.", "cell": [[15.737, 9.086, 0.0], [-15.737, 9.086, 0.0], [0.0, 0.0, 17.0]], "empty": ["W 5.25 -1.01 0.00", "W 3.50 2.02 0.00", "W 0.00 2.02 0.00", "Se 1.75 1.01 1.60", "Se 1.75 1.01 -1.60", "Se 0.00 4.04 1.60", "Se 0.00 4.04 -1.60", "Se -1.75 -5.05 1.60", "Se -1.75 -5.05 -1.60", "W 0.00 -4.04 0.00", "Se 1.75 -5.05 1.60", "Se 1.75 -5.05 -1.60", "W -1.75 -1.01 0.00", "Se 0.00 -2.02 1.60", "Se 0.00 -2.02 -1.60", "W 3.50 -4.04 0.00", "W 1.75 -1.01 0.00", "Se 3.50 -2.02 1.60", "Se 3.50 -2.02 -1.60", "Se -3.50 -2.02 1.60", "Se -3.50 -2.02 -1.60", "W -3.50 2.02 0.00", "Se -1.75 1.01 1.60", "Se -1.75 1.01 -1.60"], "landing_from_above": ["Na 1.75 -1.01 3.60", "W 5.27 -1.00 0.00", "W 3.52 2.03 0.00", "W -0.02 2.03 0.00", "Se 1.75 1.04 1.58", "Se 1.75 1.02 -1.58", "Se -0.01 4.05 1.60", "Se -0.01 4.04 -1.60", "Se -1.75 -5.06 1.60", "Se -1.75 -5.06 -1.60", "W 0.00 -4.06 0.00", "Se 1.75 -5.07 1.60", "Se 1.75 -5.06 -1.60", "W -1.77 -1.00 0.00", "Se -0.03 -2.03 1.58", "Se -0.01 -2.02 -1.58", "W 3.50 -4.06 0.00", "W 1.75 -1.01 0.00", "Se 3.52 -2.03 1.59", "Se 3.50 -2.02 -1.58", "Se -3.51 -2.02 1.60", "Se -3.50 -2.02 -1.60", "W -3.51 2.02 0.00", "Se -1.76 1.02 1.60", "Se -1.76 1.02 -1.60"], "top_of_the_path": ["Na 1.14 -1.35 0.49", "W 5.68 -1.25 -0.03", "W 3.52 2.53 -0.03", "W 0.00 2.13 0.01", "Se 1.89 1.31 1.60", "Se 1.85 1.28 -1.61", "Se 0.01 4.13 1.60", "Se 0.01 4.11 -1.60", "Se -2.01 -5.26 1.65", "Se -1.95 -5.19 -1.60", "W -0.31 -4.22 0.08", "Se 1.70 -5.00 1.60", "Se 1.67 -4.98 -1.53", "W -2.05 -1.17 0.08", "Se -0.68 -2.42 1.88", "Se -0.40 -2.26 -1.50", "W 3.61 -4.11 0.01", "W 3.39 -0.05 -0.03", "Se 3.79 -2.05 1.59", "Se 3.74 -2.07 -1.59", "Se -3.80 -2.14 1.65", "Se -3.70 -2.12 -1.60", "W -3.47 1.96 0.01", "Se -1.73 0.93 1.61", "Se -1.72 0.90 -1.53"]}, "run_times": ["relaxation with r²SCAN+rVV10 in our DFT code (3 atoms): 8 s on 8 vCPUs (AMD EPYC).", "starting structures, relaxed by the learned potential PET-MAD-S 1.6 (81 atoms): 40 s on 4 vCPUs (AMD EPYC).", "r²SCAN+rVV10 relaxations in our DFT code, with searches for lower electronic states, 7 runs (81 to 82 atoms): 154 to 616 s each on 16 vCPUs (AMD EPYC, AMD EPYC 9755).", "a search for resting places and paths, by the learned potential PET-MAD-S 1.6 (82 atoms): 866 s on 8 vCPUs (AMD EPYC).", "r²SCAN+rVV10 climbing elastic band in our DFT code, with a search for lower electronic states at its top, 2 runs (82 atoms): 2,052 to 4,700 s each on 16 vCPUs (AMD EPYC, AMD EPYC 9755).", "single points in our DFT code, with searches for lower electronic states, by r²SCAN+rVV10, rev-vdW-DF2, RPBE, 5 runs (1 to 82 atoms): 30 to 2,570 s each on 16 vCPUs (AMD EPYC, Intel Xeon, Intel Xeon 6975P-C).", "HSE06+rVV10 single point in our DFT code, started from r²SCAN+rVV10's, with searches for lower electronic states, 2 runs (82 atoms): 79 to 97 s each on one H100.", "single points in our DFT code, with searches for lower electronic states, by r²SCAN+rVV10 (81 atoms): 441 s on 16 vCPUs (AMD EPYC 9755).", "HSE06+rVV10 single point in our DFT code, started from r²SCAN+rVV10's, with searches for lower electronic states, 2 runs (1 to 81 atoms): 17 to 50 s each on one H200.", "r²SCAN+rVV10 relaxation of the solid metal in our DFT code (1 atoms): 9 s on 8 vCPUs (AMD EPYC)."]}